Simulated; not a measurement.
{"formula": "Co2RuInN", "space_group": "P4/mmm", "property": "relaxed structure and formation energy", "method": {"name": "r²SCAN", "program": "dft", "known_error": "On magnetic metals in our tests, it missed measured formation enthalpies by 0.08 eV per atom and volumes by 2% on average. Its competing phases and elements may have used any of our builds. Put on one zero, their energies agreed within 0.13 meV per atom in nine of ten, but about one magnetic run in fifty ended in another state."}, "notes": ["A learned potential took the relaxation's first steps, and DFT finished it. No distortion of lower symmetry was looked for, except any that an order of spins or orbitals brings, so the crystal may be unstable against one.", "The hull is built from a list of measured and predicted phases of these elements, in the same method. Most of those were relaxed by a learned potential and then loosely by DFT, which in a few left the potential's cell as it was.", "In our tests the cohesive energies of 22 transition metals missed by 0.4 eV per atom on average, and a compound carries its elements' errors in proportion.", "The states at the Fermi level are averaged over about 0.1 eV.", "Our list of phases has no other structure of this formula, so none was compared.", "r²SCAN can give a metal moments that are too large, or that the real one lacks, and can choose the wrong order.", "r²SCAN puts the magnetic metals Cr, Fe and Co too low in energy beside many of their compounds, so this crystal's energy above the hull may be too high."], "caution": "Some of these results are doubtful; see the notes after them.", "structure": {"cell": {"a": 3.863, "c": 4.06}, "sites": [["Co", "2e", 0, 0.5, 0.5], ["Ru", "1a", 0, 0, 0], ["In", "1c", 0.5, 0.5, 0], ["N", "1b", 0, 0, 0.5]], "relaxed_in": "r²SCAN", "before_relaxation": {"source": "a calculated one from the Alexandria database", "space_group": "P4/mmm", "cell": {"a": 3.895, "c": 4.044}, "sites": [["Co", "2e", 0, 0.5, 0.5], ["Ru", "1a", 0, 0, 0], ["In", "1c", 0.5, 0.5, 0], ["N", "1b", 0, 0, 0.5]]}}, "values": {"formation_energy_eV_per_atom": 0.048, "energy_above_hull_meV_per_atom": 116, "cohesive_energy_eV_per_atom": 4.54, "band_gap_eV": 0.0, "states_at_fermi_level_per_eV_per_atom": 0.37, "unenhanced_sommerfeld_coefficient_mJ_per_K2_per_mol_of_atoms": 0.87, "density_g_per_cm3": 9.53, "volume_Å3_per_atom": 12.12, "magnetic_order": "ferrimagnetic", "kind_of_order_is_decided_in_this_method": false, "net_moment_μB_per_formula_unit": 0.17, "dimensions_of_bonding": 3, "is_polar": false, "nearest_neighbours_Å": {"Co–N": 1.93, "Ru–N": 2.03, "Ru–In": 2.73}, "neighbours": {"Co": "2 N at 1.93 Å (180° apart), 4 Co at 2.73 Å, 4 Ru at 2.80 Å and 4 In at 2.80 Å", "Ru": "2 N at 2.03 Å (180° apart), 4 In at 2.73 Å and 8 Co at 2.80 Å", "In": "4 Ru at 2.73 Å and 8 Co at 2.80 Å [cuboctahedron]", "N": "4 Co at 1.93 Å and 2 Ru at 2.03 Å [NCo₄Ru₂ octahedron]"}, "shortest_distances_of_other_pairs_Å": {"Ru–Ru": 3.86, "In–In": 3.86}, "lowest_mixture_of_other_formulas": [{"formula": "Co", "share_of_atoms": 0.4}, {"formula": "RuIn3", "space_group": "P4_2/mnm", "share_of_atoms": 0.267, "formation_energy_eV_per_atom": -0.243, "structure_is_from": "the Materials Project"}, {"formula": "N2", "space_group": "Pa-3", "share_of_atoms": 0.2, "formation_energy_eV_per_atom": -0.016, "structure_is_from": "the Materials Project"}, {"formula": "Ru", "share_of_atoms": 0.133}], "energy_above_that_mixture_meV_per_atom": 116}, "notes_on_the_results": {"notes": ["Another order lies about as low in the rougher runs, and the net moment is small, so the kind of order isn't decided.", "The formation energy is relative to ferromagnetic fcc Co (lower in r²SCAN than its usual form), hcp Ru, tetragonal In and N₂ molecules.", "In its magnetic order, a distortion shifts atoms by up to 0.06 Å, which is averaged out in the structure that is given."]}, "run_times": {"relaxation_and_ground_state": ["The learned potential PET-OMat, first guess at the structure, which DFT may not use (5 atoms): 10 s on 4 vCPUs (AMD EPYC).", "r²SCAN single point, 13 runs: from 7 s (5 atoms, 150 k-points, spin-polarised) to 40 s (10 atoms, 384 k-points, spin-polarised, light settings) on 4 vCPUs, summing to 4.5 min.", "r²SCAN single point, 7 runs (spin-polarised): from 10 s (20 atoms, 180 k-points, light settings) to 89 s (20 atoms, 392 k-points) on 16 vCPUs (AMD EPYC), summing to 2.6 min.", "r²SCAN relaxation (5 atoms, 588 k-points, spin-polarised, 6 steps): 16 s on 4 vCPUs (AMD EPYC).", "r²SCAN relaxation, 4 runs (spin-polarised): from 12 s (10 atoms, 294 k-points, 5 steps) to 2.9 min (20 atoms, 392 k-points, 11 steps) on 16 vCPUs (AMD EPYC), summing to 4.0 min.", "r²SCAN relaxation, with its SCF unconverged (10 atoms, 294 k-points, spin-polarised): 33 s on 16 vCPUs (AMD EPYC).", "r²SCAN relaxation (10 atoms, 294 k-points, spin-polarised, 6 steps): 1.7 min on 16 vCPUs (AMD EPYC).", "r²SCAN single point with band energies (20 atoms, 392 k-points, bands at 111 k-points, spin-polarised): 64 s on 16 vCPUs (AMD EPYC).", "Together these used 3.0 vCPU-hours."]}}